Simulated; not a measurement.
{"formula": "HfV2Ga4", "space_group": "I4/mmm", "property": "relaxed structure and formation energy", "method": {"name": "r²SCAN", "program": "dft", "known_error": "On magnetic metals in our tests, it missed measured formation enthalpies by 0.08 eV per atom and volumes by 2% on average."}, "notes": ["A learned potential took the relaxation's first steps, and DFT finished it. No distortion of lower symmetry was looked for, except any that an order of spins or orbitals brings, so the crystal may be unstable against one.", "The values with spin–orbit coupling rest on a further run, with no atom moved and the spins started along c. All the others leave it out.", "The hull is built from a list of measured and predicted phases of these elements, in the same method. Most of those were relaxed by a learned potential and then loosely by DFT, which in a few left the potential's cell as it was.", "In our tests the cohesive energies of 22 transition metals missed by 0.4 eV per atom on average, and a compound carries its elements' errors in proportion.", "The states at the Fermi level are averaged over about 0.1 eV.", "The formation energy is relative to hcp Hf, bcc V and α-Ga.", "Our list of phases has no other structure of this formula, so none was compared."], "caution": "Some of these results are doubtful; see the notes after them.", "values": {"formation_energy_eV_per_atom": -0.441, "energy_above_hull_meV_per_atom": 0, "cohesive_energy_eV_per_atom": 4.31, "band_gap_eV": 0.0, "states_at_fermi_level_per_eV_per_atom": 0.17, "unenhanced_sommerfeld_coefficient_mJ_per_K2_per_mol_of_atoms": 0.4, "density_g_per_cm3": 8.65, "volume_Å3_per_atom": 15.33, "magnetic_order": "antiferromagnetic", "kind_of_order_is_decided_in_this_method": true, "net_moment_μB_per_formula_unit": 0.0, "formation_energy_with_spin_orbit_eV_per_atom": -0.441, "band_gap_with_spin_orbit_eV": 0.0, "states_at_fermi_level_with_spin_orbit_per_eV_per_atom": 0.16, "dimensions_of_bonding": 3, "is_polar": false, "nearest_neighbours_Å": {"Ga–Ga": 2.53, "V–V": 2.6, "Hf–Ga": 2.75}, "neighbours": {"Hf": "12 Ga (4 at 2.75 and 8 at 3.16 Å) and 8 V at 3.46 Å", "V": "2 V at 2.60 Å, 8 Ga at 2.66 Å and 4 Hf at 3.46 Å", "Ga": "4 Ga (2 at 2.53 and 2 at 2.78 Å), 4 V at 2.66 Å and 3 Hf (1 at 2.75 and 2 at 3.16 Å)"}, "lowest_mixture_of_other_formulas": [{"formula": "VGa", "space_group": "P4/mmm", "share_of_atoms": 0.476, "formation_energy_eV_per_atom": -0.301, "structure_is_by_analogy": true}, {"formula": "Hf2Ga3", "space_group": "Fdd2", "share_of_atoms": 0.357, "formation_energy_eV_per_atom": -0.561, "structure_is_from": "the Materials Project"}, {"formula": "V2Ga5", "space_group": "P4/mbm", "share_of_atoms": 0.167, "formation_energy_eV_per_atom": -0.305, "structure_is_from": "the Materials Project"}], "energy_above_that_mixture_meV_per_atom": -46}, "structure": {"cell": {"a": 6.421, "c": 5.206}, "sites": [["Hf", "2a", 0, 0, 0], ["V", "4d", 0, 0.5, 0.25], ["Ga", "8h", 0.3031, 0.3031, 0]], "relaxed_in": "r²SCAN", "before_relaxation": {"source": "a calculated one from the Materials Project", "space_group": "I4/mmm", "cell": {"a": 6.401, "c": 5.151}, "sites": [["Hf", "2a", 0, 0, 0], ["V", "4d", 0, 0.5, 0.25], ["Ga", "8h", 0.3029, 0.3029, 0]]}}, "measured": ["The measured superconducting critical temperature is 4.1 K (quoted by Ferreira et al., Physical Review B, 2018)."], "notes_on_the_results": {"notes": ["The relaxed crystal is itself among the listed phases, one from the Materials Project, and the Materials Project or the COD lists a sample in its space group.", "Only some starts reach its moments, and DFT often gives such a metal moments that the real one lacks, so this one's may not be real.", "It has no gap, as the valence and conduction bands overlap, by at least 0.62 eV.", "With spin–orbit coupling it has no gap, as the valence and conduction bands overlap by at least 0.52 eV. Without it there is none, as they overlap by at least 0.62 eV. The two overlaps come from different k-points, so a change in them needn't all be the coupling's."]}, "run_times": {"relaxation_and_ground_state": ["r²SCAN single point, 13 runs: from 6 s (7 atoms, 7×7×7 k-mesh, light settings) to 78 s (14 atoms, 160 k-points, spin-polarised, light settings) on 4 vCPUs, summing to 6.2 min.", "r²SCAN single point, 3 runs (14 atoms, spin-polarised): from 17 s (432 k-points) to 42 s (180 k-points, light settings) on 16 vCPUs (AMD EPYC), summing to 79 s.", "r²SCAN relaxation (7 atoms, 7×7×7 k-mesh, 5 steps): 35 s on 4 vCPUs (Intel Xeon).", "r²SCAN relaxation (14 atoms, 160 k-points, spin-polarised, 5 steps): 62 s on 16 vCPUs (AMD EPYC).", "r²SCAN single point with band energies, 4 runs (14 atoms, 432 k-points, spin-polarised): from 16 s (bands at 23 k-points) to 38 s (bands at 355 k-points) on 16 vCPUs (AMD EPYC), summing to 1.8 min.", "r²SCAN single point with density of states (14 atoms, 108 k-points, 864-point k-mesh for the density of states, spin-polarised): 18 s on 16 vCPUs (Intel Xeon).", "r²SCAN+SOC single point with density of states (14 atoms, 108 k-points, 864-point k-mesh for the density of states): 3.9 min on 16 vCPUs (Intel Xeon).", "r²SCAN+SOC single point with band energies (14 atoms, 108 k-points, bands at 13 k-points): 2.1 min on 16 vCPUs (Intel Xeon).", "Together these used 3.3 vCPU-hours."]}}